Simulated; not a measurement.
{"formula": "C2H8Cl2N4NiS2", "space_group": "Cc", "property": "Bader charges", "method": {"name": "r²SCAN+rVV10, with Bader's analysis of the density", "program": "our DFT code", "known_error": "In our tests on over 100 crystals, our DFT code's and VASP's mean charges of an element differed by 0.01 e in the median, and by about 0.3 e at most, in perchlorates, where our DFT code's match a calculation with all the electrons."}, "notes": ["Sites are numbered by element in the order of the structure's list, and are given only where an element's atoms differ by 0.05 e or more.", "A Bader charge is not an oxidation state: in a salt it's usually smaller, and in an alloy it also counts how the atoms share the space.", "Our own script averages the atoms' charges, and gives any maximum of the density on a bond between two like atoms of a non-metal or metalloid to those atoms.", "The remaining notes are on the crystal's structure and ground state.", "Without a U, the gap in r²SCAN+rVV10 of a compound with moments on an open d shell can be several times too narrow.", "r²SCAN+rVV10 can choose the wrong magnetic order, or give one to a crystal that really has none."], "caution": "The crystal's structure or ground state is in some doubt; see the notes after the results.", "structure": {"cell": {"a": 8.253, "b": 10.833, "c": 10.854, "beta": 105.17}, "sites": [["Ni", "4a", -0.0019, 0.1913, 0.0076], ["C", "4a", 0.1243, 0.2547, 0.5314], ["C", "4a", 0.343, 0.0338, 0.0861], ["N", "4a", -0.0017, 0.4926, 0.6538], ["N", "4a", 0.0219, 0.1925, 0.5838], ["N", "4a", 0.0781, 0.2805, 0.4074], ["N", "4a", 0.2961, 0.0035, 0.9636], ["H", "4a", 0.045, 0.4511, 0.7396], ["H", "4a", 0.054, 0.8275, 0.1779], ["H", "4a", 0.0815, 0.4702, 0.1102], ["H", "4a", 0.1556, 0.3306, 0.3682], ["H", "4a", 0.1748, -0.0139, 0.4128], ["H", "4a", 0.3776, 0.0389, 0.4219], ["H", "4a", 0.4049, 0.3329, 0.0323], ["H", "4a", 0.4667, 0.2485, 0.8503], ["S", "4a", 0.2065, 0.1018, 0.1613], ["S", "4a", 0.313, 0.3079, 0.6269], ["Cl", "4a", 0.129, 0.6567, 0.4266], ["Cl", "4a", 0.4022, 0.4313, 0.3377]], "relaxed_in": "r²SCAN+rVV10", "starting_structure": "a measured one from the Crystallography Open Database"}, "values": {"mean_charges_e": {"Ni": 0.94, "C": 1.05, "N": -1.3, "H": 0.48, "S": -0.15, "Cl": -0.67}, "charges_of_unlike_sites_e": {"S1": -0.12, "S2": -0.18}, "mean_basin_volumes_Å3": {"Ni": 12.8, "C": 6.2, "N": 16.0, "H": 3.2, "S": 28.0, "Cl": 31.5}}, "ground_state": {"method": "r²SCAN+rVV10", "program": "our DFT code", "energy_above_hull_meV_per_atom": 126, "magnetic_order": "ferromagnetic", "kind_of_order_is_decided_in_this_method": false}, "notes_on_the_results": {"notes": ["The remaining notes are on the crystal's structure and ground state.", "Its volume ends 8% smaller and its cell's b ends 8% shorter than in the measured structure from which it began. The calculation leaves out thermal and zero-point expansion.", "The magnetic order is undecided, since the lowest states are too close to rank with confidence.", "The gap depends on the order: in r²SCAN+rVV10 and on the same k-points, another state, with opposed spins and no net moment, has a gap that is 0.07 eV wider."]}, "run_times": {"this_property": ["Our DFT code, r²SCAN+rVV10 single point with Bader charges (38 atoms, 96 k-points, spin-polarised): 2.1 min on 16 vCPUs (Intel Xeon)."]}}